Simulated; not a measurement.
{"title": "F moving from its neighbour to (*Si)₂(*SiF)SiF, on bare Si(100), with buckled dimers (p(2×2)) (after 1 F₂)", "sort": "transfer of an end group", "process": "chemical etching, by neutral molecules or atoms in a vacuum, with no ions, light or solvent", "equation": "(*Si)₂(*SiF)SiF → (*Si)₂SiF₂ + *Si", "notation": "A star marks an atom that is bound to the rest of the solid, a dot a dangling bond, and (g) one molecule or atom in the gas.", "surface": "bare Si(100), with buckled dimers (p(2×2)). The surface had already been through *Si + *Si + F₂(g) → *Si–F + *Si–F. Each earlier step gave the lowest such product that a search found, whatever its barrier.", "series": [{"series": "A surface atom takes a neighbour's end group (the earlier steps: 1 × F₂; the group that moves: F)", "what_changes": "the surface and its site", "here": "bare Si(100), with buckled dimers (p(2×2)); Si"}, {"series": "A surface atom takes a neighbour's end group (the surface: bare Si(100), with buckled dimers (p(2×2)); the earlier steps: 1 × X₂; the group that moves: X; the atom: Si)", "what_changes": "the halogen X", "here": "F"}], "method": {"slab": "The slab was cut from the bulk crystal, with 7 atomic layers and an H-capped back. The lowest 2 layers and their H are held. For this record DFT relaxed all but the 32 held atoms of the slab's 74 (Si₅₆H₁₆F₂), in a periodic cell of 10.87 by 10.87 Å at 90° (1.18 nm²) that is 22.5 Å high.", "dft": "Plane-wave PAW DFT, with a cutoff of 570 eV (around which the plane waves fade out), a 2×2 mesh of k-points shifted from Γ by 0.5 and 0.5 of a step, Gaussian smearing of 0.01 eV and a dipole correction. Structures were converged on r²SCAN+rVV10's own forces, to 0.03 eV/Å unless a doubt says otherwise, by our optimiser, in which a learned potential only chooses the next point. Each energy is then a single point with a search for lower electronic states, magnetic ones included. The values in HSE06-D3(BJ), rev-vdW-DF2 and RPBE are such single points on r²SCAN+rVV10's structures, and not those methods' own minima or saddles. RPBE has no dispersion term, so can put a state that dispersion binds, as it does a large adsorbed molecule, far too high.", "search": "Paths were searched with the potential PET-MAD (PET-MAD-S 1.6, learned from r²SCAN without spin), with D3(BJ) added. From 2 choices of reacting atoms it relaxed 98 poses with the bonds half made, tried to climb from 11 of them to saddles, and drove the bonds from 10 other starts, and found 21 paths, repeats included. The choices were of these sorts: from the bonded neighbour; from the neighbour, from which it parts. 4 of the lowest paths were then tried in DFT. The record gives the lowest, preferring those without side reactions. Each saddle has a negative curvature in DFT, and was followed down on both sides. A lower path, or another reaction altogether, may exist. Beside those counts, a second search from 30 new starts, with another learned potential, offered DFT one further path. The lowest product was also sought by a second search, from new starts.", "zero_point_terms": "They are harmonic, from the vibrations of 8 atoms at and around the reacting bonds, with all the others held.", "warnings": "The optimiser's points go through the program's interface for dynamics, which can warn of a trajectory's energy whenever the search jumps to an unrelated structure. A real change of electronic state at a given structure shows against its single point, and is then listed as a doubt."}, "known_errors": ["Against seven measured activation energies of eliminations from silanes, halodisilanes and germanes in the gas, r²SCAN+rVV10 with zero-point terms was off by 0.18 eV on average (8%), and missed our mark on the changes between like reactions (0.28 eV off, or about 100% of their mean size). On those molecules ωB97M-V (7%) and CCSD(T) (5%) met our marks. Taking SiF₂, SiCl₂, GeCl₂ or GeBr₂ out of a whole dimer on a perfect (100) terrace needed about twice the energy that their measured desorption temperatures imply (2.1 eV or 93% more, for an assumed prefactor of 10¹⁴ per second), which missed our mark, so a real face probably loses them by another route.", "In a random 44 steps with a whole barrier, a harder search from another seed moved that by a mean 0.04 eV (3%), and lowered no highest saddle by over 0.05 eV, but in two it found only a barrier 0.3 or 0.5 eV (5 or 48%) higher. Of eight with a partial or stray path, it lowered one by 1.05 eV (75% of those barriers' mean). Of 11 with no barrier, it gave a saddle in one. ", "Energies are electronic ones, extrapolated to no smearing, with no zero-point, thermal or entropy terms and no spin–orbit coupling. They hold for this slab and coverage, and the slab's size wasn't varied for this case.", "A surface that earlier steps prepared may not be in its lowest form. "], "doubts": ["The p(2×2) buckling stands in for the real face's closely related c(4×2).", "Some of these results are doubtful; see the notes after them."], "reacting_bonds": {"mechanism_searched": "The reacting Si atom takes F from the Si atom to which it's bonded. The bond between the two is free to part or stay.", "site_and_mechanism": "from the neighbour, from which it parts", "bonds_to_form": ["Si50–F74"], "bonds_to_break": ["Si53–F74", "Si50–Si53"]}, "outcome": "One saddle was found on the path.", "values": [{"quantity": "barrier", "definition": "The energy of the saddle less that of the surface before the step.", "eV": {"r²SCAN+rVV10": 1.93, "HSE06-D3(BJ)": 1.97, "rev-vdW-DF2": 1.76, "RPBE": 1.82}, "agreement": "The slab's 3 methods with dispersion span 0.21 eV, or 11% of r²SCAN+rVV10's value.", "zero_point_term_to_add_eV": {"r²SCAN+rVV10": -0.04}}, {"quantity": "reverse barrier", "definition": "The energy of the saddle less that of the path's end.", "eV": {"r²SCAN+rVV10": 0.38, "HSE06-D3(BJ)": 0.46, "rev-vdW-DF2": 0.35, "RPBE": 0.28}, "agreement": "The slab's 3 methods with dispersion span 0.11 eV, or 29% of r²SCAN+rVV10's value.", "zero_point_term_to_add_eV": {"r²SCAN+rVV10": -0.01}}, {"quantity": "reaction energy", "definition": "The energy of the path's end less that of the surface before the step. It's negative where the step releases energy. The product is the minimum in which this path ends, and may not be the lowest.", "eV": {"r²SCAN+rVV10": 1.54, "HSE06-D3(BJ)": 1.51, "rev-vdW-DF2": 1.41, "RPBE": 1.54}, "agreement": "The slab's 3 methods with dispersion agree on the sign, and span 0.13 eV, or 8% of r²SCAN+rVV10's value. RPBE, without dispersion, has the same sign as r²SCAN+rVV10.", "zero_point_term_to_add_eV": {"r²SCAN+rVV10": -0.02}}, {"quantity": "reaction energy to the lowest product found", "definition": "The same equation's energy, to the lowest product of a separate search over sites and conformers, which a learned potential proposed and DFT relaxed. No path to that product was calculated. This case's series take this value. Its route or site: from the neighbour, from which it parts. In it Si50 is bonded to F73, F74, Si42 and Si41; Si53 is bonded to Si44 and Si45; F74 is bonded to Si50. The lowest product also has Si50–Si53 parted, which its energy includes.", "eV": {"r²SCAN+rVV10": 1.46, "HSE06-D3(BJ)": 1.47, "rev-vdW-DF2": 1.29, "RPBE": 1.49}, "agreement": "The slab's 3 methods with dispersion agree on the sign, and span 0.18 eV, or 12% of r²SCAN+rVV10's value. RPBE, without dispersion, has the same sign as r²SCAN+rVV10."}], "rate_constants": {"about": "log₁₀ of rates in s⁻¹ over one saddle at one site, by harmonic transition-state theory. Each takes its method's energies, and r²SCAN+rVV10's quantum vibrations of the atoms that the zero-point terms cover, with those under 50 cm⁻¹ raised to that. The spread is that of the methods with dispersion. It isn't the whole error, since tunnelling, other paths, anharmonic motion and the other atoms' entropy are left out. None is given where a barrier is too low for the theory, or from a molecule that the method binds by under 3kT. They haven't been checked against measurements, and aren't rates of growth or etching.", "tables": [{"of": "From the surface before the step over the saddle.", "rates": [{"celsius": 25, "log10_per_second": {"r²SCAN+rVV10": -19.2, "HSE06-D3(BJ)": -20.0, "rev-vdW-DF2": -16.4, "RPBE": -17.4}, "spread_in_decades": 3.6}, {"celsius": 250, "log10_per_second": {"r²SCAN+rVV10": -5.3, "HSE06-D3(BJ)": -5.8, "rev-vdW-DF2": -3.7, "RPBE": -4.3}, "spread_in_decades": 2.1}, {"celsius": 600, "log10_per_second": {"r²SCAN+rVV10": 2.1, "HSE06-D3(BJ)": 1.8, "rev-vdW-DF2": 3.0, "RPBE": 2.7}, "spread_in_decades": 1.2}]}, {"of": "Backwards from the path's end over the saddle.", "rates": [{"celsius": 25, "log10_per_second": {"r²SCAN+rVV10": 6.0, "HSE06-D3(BJ)": 4.7, "rev-vdW-DF2": 6.6, "RPBE": 7.8}, "spread_in_decades": 1.9}, {"celsius": 250, "log10_per_second": {"r²SCAN+rVV10": 8.8, "HSE06-D3(BJ)": 8.0, "rev-vdW-DF2": 9.1, "RPBE": 9.8}, "spread_in_decades": 1.1}, {"celsius": 600, "log10_per_second": {"r²SCAN+rVV10": 10.2, "HSE06-D3(BJ)": 9.8, "rev-vdW-DF2": 10.4, "RPBE": 10.8}, "spread_in_decades": 0.6}]}]}, "notes": ["HSE06-D3(BJ)'s values are less sure, since the program warned of the surface before the step, the saddle and the path's end (dispersion reference change)."], "states": {"about": "All of these are r²SCAN+rVV10's, unless a key names another method. An atom's number is its place in the cell, and a bonded neighbour is any atom within about 1.3 times the sum of the covalent radii, which at a saddle can be a mere contact. Energies count from the surface before the step, with any arriving gas far away. An imaginary wavenumber is from DFT's curvature along a direction that the optimiser's model gave, so its size is a lower limit. Bader's charges are left out where their basins were doubtful, and on a slab with covalent bonds between like atoms, where their signs can mislead. Löwdin's are on another scale, and are too positive by the electrons that their orbitals miss, as their mean shows. A slab's gap and edges are those of the whole thin slab at its k-points, surface states and underside included, so they aren't the material's own. Those points omit Γ, so they can overstate even the slab's gap, and serve only to compare states. The dipole is the whole cell's, and is positive where its positive end is on top.", "in_order": [{"state": "the surface before the step", "is": "a minimum", "energy_eV": 0.0, "lengths_Å": {"Si50–F74": 3.31, "Si53–F74": 1.61, "Si50–Si53": 2.42}, "bonded_neighbours_Å": {"Si50": "F73 1.61, Si42 2.36, Si41 2.36, Si53 2.42", "Si53": "F74 1.61, Si44 2.36, Si45 2.36, Si50 2.42", "F74": "Si53 1.61"}, "loewdin_charges_e": {"Si50": 0.69, "Si53": 0.67, "F74": -0.47, "mean of all atoms": 0.04}, "gap_eV": {"r²SCAN+rVV10": 0.6, "HSE06-D3(BJ)": 0.96}, "band_edges_from_the_vacuum_eV": {"r²SCAN+rVV10": {"highest_filled": -5.64, "lowest_empty": -5.04}, "HSE06-D3(BJ)": {"highest_filled": -5.83, "lowest_empty": -4.87}}, "dipole_e_Å": -0.42}, {"state": "the path's start", "is": "a minimum", "energy_eV": 0.0, "lengths_Å": {"Si50–F74": 3.31, "Si53–F74": 1.61, "Si50–Si53": 2.42}}, {"state": "the saddle", "is": "a saddle", "energy_eV": 1.93, "lengths_Å": {"Si50–F74": 1.78, "Si53–F74": 2.13, "Si50–Si53": 2.37}, "angles_deg": {"Si53–F74–Si50": 74, "Si53–Si50–F74": 60}, "imaginary_wavenumber_per_cm": 179, "bonded_neighbours_Å": {"Si50": "F73 1.62, F74 1.78, Si53 2.37, Si42 2.38, Si41 2.38", "Si53": "F74 2.13, Si45 2.32, Si44 2.32, Si50 2.37", "F74": "Si50 1.78, Si53 2.13"}, "loewdin_charges_e": {"Si50": 0.99, "Si53": 0.32, "F74": -0.46, "mean of all atoms": 0.04}, "gap_eV": {"r²SCAN+rVV10": 0.54, "HSE06-D3(BJ)": 0.91}, "dipole_e_Å": -0.36}, {"state": "the path's end", "is": "a minimum", "energy_eV": 1.54, "lengths_Å": {"Si50–F74": 1.6, "Si53–F74": 3.1, "Si50–Si53": 2.93}, "bonded_neighbours_Å": {"Si50": "F74 1.60, F73 1.63, Si42 2.35, Si41 2.35", "Si53": "Si45 2.32, Si44 2.32", "F74": "Si50 1.60"}, "loewdin_charges_e": {"Si50": 1.16, "Si53": 0.1, "F74": -0.47, "mean of all atoms": 0.04}, "gap_eV": {"r²SCAN+rVV10": 0.45, "HSE06-D3(BJ)": 0.82}, "dipole_e_Å": -0.34}]}, "structures": {"about": "Positions in Å of the reacting groups and the atoms that hold them, with the vacuum along +z. The minima and saddles are r²SCAN+rVV10's. The slab is periodic in its plane, so two bonded atoms may be printed a cell apart.", "the path's start": "Si41 4.16 6.75 13.72; Si42 6.84 9.43 13.72; Si44 6.69 4.11 13.76; Si45 9.48 6.90 13.76; Si50 5.99 7.60 14.94; Si53 7.70 5.89 14.92; F73 5.59 8.00 16.44; F74 8.08 5.51 16.44", "the saddle": "Si41 4.16 6.75 13.73; Si42 6.84 9.43 13.73; Si44 6.65 4.03 13.76; Si45 9.56 6.94 13.76; Si50 5.90 7.69 15.04; Si53 7.52 6.06 14.44; F73 5.09 8.50 16.18; F74 6.79 6.80 16.30", "the path's end": "Si41 4.14 6.77 13.74; Si42 6.82 9.45 13.74; Si44 6.75 4.08 13.78; Si45 9.51 6.84 13.78; Si50 5.42 8.17 15.12; Si53 7.46 6.13 14.59; F73 4.29 9.30 15.47; F74 5.80 7.79 16.62"}, "notes_on_the_results": {"doubts": ["The program warned of the lowest product in HSE06-D3(BJ) (dispersion reference change)."]}, "run_times": ["search for the lowest product with the learned potential PET-MAD and D3(BJ), 2 runs (74 atoms): 108 to 239 s each on 16 vCPUs (AMD EPYC, Intel Xeon).", "r²SCAN+rVV10 relaxation, with the learned potential PET-MAD choosing the steps, 9 runs (72 to 74 atoms): 29 to 102 s each on 16 vCPUs (AMD EPYC).", "r²SCAN+rVV10 single point, with a search for lower electronic states, 12 runs (72 to 74 atoms): 56 to 164 s each on 16 vCPUs (AMD EPYC).", "r²SCAN+rVV10 relaxation of a molecule in the DFT code, with the learned potential PET-MAD choosing the steps (2 atoms): 16 s on 8 vCPUs (AMD EPYC).", "r²SCAN+rVV10 single point of a molecule in the DFT code, with a search for lower electronic states (2 atoms): 18 s on 8 vCPUs (AMD EPYC).", "relaxations with the learned potential PET-MAD and D3(BJ) (74 atoms): 141 s on 8 vCPUs (AMD EPYC).", "search for the step's paths with the learned potential PET-MAD and D3(BJ) (74 atoms): 377 s on 16 vCPUs (Intel Xeon).", "starts for a second search with the learned potential PET-MAD and D3(BJ) (74 atoms): 136 s on 8 vCPUs (Intel Xeon).", "searches for saddles and their ends with a learned potential, and not DFT (74 atoms): 20 s on one shared H100.", "single points on a second search's paths with the learned potential PET-MAD and D3(BJ) (74 atoms): 51 s on 4 vCPUs (Intel Xeon).", "r²SCAN+rVV10 search for saddles and their ends in the DFT code, with the learned potential PET-MAD choosing the steps (74 atoms): 451 s on 16 vCPUs (AMD EPYC).", "first guesses at the step's saddles with the learned potential PET-MAD and D3(BJ) (74 atoms): 214 s on 16 vCPUs (AMD EPYC).", "relaxations with a learned potential, and not DFT (74 atoms): 11 s on one shared H100.", "checks of the proposed structures with the learned potential PET-MAD and D3(BJ) (74 atoms): 22 s on 8 vCPUs (AMD EPYC).", "rev-vdW-DF2 single point, with a search for lower electronic states, 2 runs (74 atoms): 43 to 78 s each on 16 vCPUs (AMD EPYC, Intel Xeon).", "RPBE single point, with a search for lower electronic states, 2 runs (74 atoms): 32 to 34 s each on 16 vCPUs (AMD EPYC).", "HSE06-D3(BJ) single point, with a search for lower electronic states, 2 runs (74 atoms): 14 to 25 s each on one H200.", "rev-vdW-DF2 single points on 2 structures in the DFT code, with a search for lower electronic states (74 atoms): 88 s on 16 vCPUs (AMD EPYC).", "RPBE single points on 2 structures in the DFT code, with a search for lower electronic states (74 atoms): 72 s on 16 vCPUs (AMD EPYC).", "HSE06-D3(BJ) single points on 2 structures in the DFT code, with a search for lower electronic states (74 atoms): 27 s on one H200.", "r²SCAN+rVV10 force constants by finite differences in the DFT code, 3 runs (74 atoms): 235 to 254 s each on 16 vCPUs (AMD EPYC)."]}